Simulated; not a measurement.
{"formula": "RbCu2CrS4", "space_group": "Ama2", "property": "orbital make-up of the electronic states", "method": {"name": "r²SCAN, with Löwdin's projections of the states", "program": "our DFT code", "known_error": "In our tests on 61 crystals, our DFT code and VASP agreed within 0.05 eV on a centre and 1 point on a share nine times in ten, but another choice of orbitals often changes a share by 10 to 60% of itself, and typically moves a centre by 0.1 eV, or by 0.3 for an early metal's d and 0.7 for a metal's p."}, "notes": ["Our DFT code projects the states on free atoms' orbitals, made orthogonal by Löwdin's method, and our own script averages over energy, so counts and shares are approximate.", "A shell's centre is the mean energy of the middle 80% of its filled states, over all its element's atoms, and its marks are the means around their 10% and 90% points. Its count includes its share of the bonds, so a formally empty shell has one too.", "Energies are from the Fermi level, and states are counted down to −12 eV, or −17 for Rb 4p, Cr 3d and S 3p. A shell may have gaps between its marks, so its centre is a mean and needn't be a level. Weight in a distant band can pull a mark far out, and the centre too.", "Densities of states are of both spins, and are converged to about 5%, except beside narrow peaks and in dips. Those at the Fermi level are averaged over about 0.1 eV, so beside a steep edge they take in its tail.", "The empty d shell of Rb isn't projected on, though those of Ca, Sr and Ba are. So the other atoms' figures take in part of that weight, and can read up to about a fifth higher than they would beside one of those three.", "The rest of the states lies in shells that aren't named, such as most elements' outer s, or in no orbital, as between the atoms. Most metals' empty p shells aren't projected on, so their neighbours' counts and shares take in part of that weight.", "These states are calculated without spin–orbit coupling, which would split Rb 4p.", "The remaining notes are on the crystal's structure and ground state.", "Without a U, r²SCAN can turn an insulating sulfide or selenide with moments into a metal, as r²SCAN did GaV₄S₈ in our tests, though most such metals had no gap in HSE06 either.", "r²SCAN can give a metal moments that are too large, or that the real one lacks, and can choose the wrong order."], "values": {"filled_shells": {"Rb 4p": {"electrons_per_atom": 6.0, "centre_eV": -11.1, "lower_mark_eV": -11.2, "upper_mark_eV": -11.0}, "Cu 3d": {"electrons_per_atom": 9.6, "centre_eV": -2.69, "lower_mark_eV": -4.4, "upper_mark_eV": -1.1}, "Cr 3d": {"electrons_per_atom": 5.0, "centre_eV": -3.06, "lower_mark_eV": -6.6, "upper_mark_eV": -0.6}, "S 3p": {"electrons_per_atom": 4.7, "centre_eV": -3.49, "lower_mark_eV": -5.4, "upper_mark_eV": -0.9}}, "states_at_the_fermi_level_per_eV_per_atom": 0.31, "mean_states_per_eV_per_atom_in_ranges_from_the_fermi_level": {"−1.5 to 0 eV": 0.59, "−0.3 to 0 eV": 0.42, "0 to 0.3 eV": 0.26, "0 to 1.5 eV": 0.3}, "shares_at_the_fermi_level_percent": {"Cr 3d": 40, "S 3p": 39, "Cu 3d": 16, "the rest": 5}, "states_at_the_fermi_level_per_eV_per_atom_of_its_element": {"Cu 3d": 0.2, "Cr 3d": 1.01, "S 3p": 0.24}}, "structure": {"cell": {"a": 7.355, "b": 18.321, "c": 5.411}, "sites": [["Rb", "4b", 0.25, 0.1832, 0], ["Cu", "4a", 0, 0, 0.2688], ["Cu", "4b", 0.25, 0.3958, 0.2472], ["Cr", "4b", 0.25, 0.3914, 0.7475], ["S", "4b", 0.25, 0.2987, 0.5084], ["S", "4b", 0.25, 0.491, 0.5194], ["S", "8c", 0.0106, 0.3934, 0.9811]], "relaxed_in": "r²SCAN", "starting_structure": "a calculated one from the Open Quantum Materials Database"}, "ground_state": {"method": "r²SCAN", "program": "our DFT code", "energy_above_hull_meV_per_atom": 31, "magnetic_order": "ferromagnetic"}, "notes_on_the_results": {"notes": ["Within 1.5 eV of the Fermi level the density of states, per eV and atom and averaged over about 0.1 eV, is highest (1.13) at −0.90 eV. It stays above half of that from −1.13 to −0.68 eV. Unaveraged, it is under 0.002, as in a gap or a very light band, from about +0.57 to +0.92 eV."]}, "run_times": {"this_property": ["Our DFT code, r²SCAN single point with density of states (16 atoms, 245 k-points, 1,521-point k-mesh for the density of states, spin-polarised): 4.2 min on 16 vCPUs (AMD EPYC)."]}}